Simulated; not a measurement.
{"formula": "Sb2Te", "space_group": "Cmcm", "property": "orbital make-up of the electronic states", "method": {"name": "r²SCAN+rVV10, with Löwdin's projections of the states", "program": "our DFT code", "known_error": "In our tests on 61 crystals, our DFT code and VASP agreed within 0.05 eV on a centre and 1 point on a share nine times in ten, but another choice of orbitals often changes a share by 10 to 60% of itself, and typically moves a centre by 0.1 eV, or by 0.3 for an early metal's d and 0.7 for a metal's p."}, "notes": ["Our DFT code projects the states on free atoms' orbitals, made orthogonal by Löwdin's method, and our own script averages over energy, so counts and shares are approximate.", "A shell's centre is the mean energy of the middle 80% of its filled states, over all its element's atoms, and its marks are the means around their 10% and 90% points. Its count includes its share of the bonds, so a formally empty shell has one too.", "Energies are from the Fermi level, and states are counted down to −17 eV. A shell may have gaps between its marks, so its centre is a mean and needn't be a level. Weight in a distant band can pull a mark far out, and the centre too.", "Densities of states are of both spins, and are converged to about 5%, except beside narrow peaks and in dips. Those at the Fermi level are averaged over about 0.1 eV, so beside a steep edge they take in its tail.", "The rest of the states lies in shells that aren't named, such as most elements' outer s, or in no orbital, as between the atoms.", "These states are calculated without spin–orbit coupling, which would split Sb 5p and Te 5p."], "caution": "The crystal's structure or ground state is in some doubt; see the notes after the results.", "values": {"filled_shells": {"Sb 5s": {"electrons_per_atom": 1.8, "centre_eV": -9.17, "lower_mark_eV": -11.9, "upper_mark_eV": -3.7}, "Sb 5p": {"electrons_per_atom": 3.1, "centre_eV": -3.29, "lower_mark_eV": null, "upper_mark_eV": -0.7}, "Te 5s": {"electrons_per_atom": 1.9, "centre_eV": -11.56, "lower_mark_eV": -12.9, "upper_mark_eV": -6.5}, "Te 5p": {"electrons_per_atom": 4.1, "centre_eV": -3.24, "lower_mark_eV": -6.7, "upper_mark_eV": -0.9}}, "states_at_the_fermi_level_per_eV_per_atom": 0.48, "mean_states_per_eV_per_atom_in_ranges_from_the_fermi_level": {"−1.5 to 0 eV": 0.52, "−0.3 to 0 eV": 0.5, "0 to 0.3 eV": 0.5, "0 to 1.5 eV": 0.44}, "shares_at_the_fermi_level_percent": {"Sb 5p": 54, "Te 5p": 33, "Sb 5s": 8, "Te 5s": 2, "the rest": 3}, "states_at_the_fermi_level_per_eV_per_atom_of_its_element": {"Sb 5s": 0.058, "Sb 5p": 0.39, "Te 5s": 0.035, "Te 5p": 0.47}}, "structure": {"cell": {"a": 4.396, "b": 13.398, "c": 6.166}, "sites": [["Sb", "4c", 0, 0.0095, 0.25], ["Sb", "4c", 0, 0.6616, 0.25], ["Te", "4c", 0, 0.3356, 0.25]], "relaxed_in": "r²SCAN+rVV10", "starting_structure": "a calculated one from the Alexandria database"}, "ground_state": {"method": "r²SCAN+rVV10", "program": "our DFT code", "energy_above_hull_meV_per_atom": 84, "magnetic_order": "none"}, "notes_on_the_results": {"notes": ["Part of Sb 5p lies far down, among the s bands, which pull its lower mark down to −8.4 eV, so that isn't given as a value.", "Within 1.5 eV of the Fermi level the density of states, per eV and atom and averaged over about 0.1 eV, is highest (0.61) at the lower end of that range. Within 1.5 eV of the Fermi level it is lowest (0.29) at +1.35 eV.", "The remaining notes are on the crystal's structure and ground state.", "Another structure of this formula, one from the Materials Project in space group P-3m1, whose strongest bonds, judged by their lengths, form layers, lies 80 meV per atom below the crystal."]}, "run_times": {"this_property": ["Our DFT code, r²SCAN+rVV10 single point with density of states (6 atoms, 486 k-points, 2,816-point k-mesh for the density of states): 24 s on 16 vCPUs (AMD EPYC)."]}}